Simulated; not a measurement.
{"formula": "Y3InO6", "space_group": "R-3", "property": "band gap under pressure", "method": {"name": "r²SCAN, from cells of slightly less and more volume with the shape and atoms relaxed, at 0 K", "program": "dft", "known_error": "In our tests of r²SCAN on nine mostly stiff crystals without moments, the gap's dE/d ln V was on average 1.0 eV from the measured one and its dE/dP 7 meV per GPa, though a soft crystal's error per GPa can be many times that."}, "notes": ["The remaining notes are on the crystal's structure and ground state.", "The gap in r²SCAN is typically 20 to 30% too narrow, by our tests."], "caution": "The crystal's structure or ground state is in some doubt; see the notes after the results.", "values": {"gap_slope_with_pressure_meV_per_GPa": 38.4, "gap_slope_with_log_volume_eV": -5.85, "least_direct_gap_slope_with_log_volume_eV": -5.81, "hydrostatic_bulk_modulus_GPa": 153}, "structure": {"cell": {"a": 9.52, "c": 11.063}, "sites": [["Y", "18f", 0.0407, 0.2665, 0.2065], ["In", "3a", 0, 0, 0], ["In", "3b", 0, 0, 0.5], ["O", "18f", 0.0267, 0.2136, 0.4028], ["O", "18f", 0.028, 0.1872, 0.8752]], "relaxed_in": "r²SCAN", "starting_structure": "a calculated one from the Alexandria database"}, "ground_state": {"method": "r²SCAN", "program": "dft", "energy_above_hull_meV_per_atom": 9, "band_gap_eV": 4.23, "magnetic_order": "none"}, "notes_on_the_results": {"notes": ["With 2% less and more volume (steps of 0.02 in ln V), and the shape and atoms relaxed, the pressure changes by +3.18 and −2.92 GPa, which is a bulk modulus of 153 GPa. Each 1% of volume changes a by 0.30% and c by 0.40%.", "The r²SCAN gap changes by +118 meV when squeezed and by −116 meV when stretched, so dE/d ln V is −5.85 eV and dE/dP is 38.4 meV per GPa.", "The least direct gap changes by +117 meV when squeezed and by −116 meV when stretched, so its dE/d ln V is −5.81 eV and its dE/dP is 38.1 meV per GPa.", "The remaining notes are on the crystal's structure and ground state.", "Learned potentials relaxed some other structures of this formula and put them higher, and DFT didn't calculate them, so one may still be lower."]}, "run_times": {"this_property": ["r²SCAN relaxation in a fixed cell, 5 runs (20 atoms, 128 k-points): from 8 s (2 steps) to 13 s (4 steps) on 16 vCPUs, summing to 53 s.", "r²SCAN single point with band energies, 3 runs (20 atoms, bands at 39 k-points): from 6 s (54 k-points) to 6 s (32 k-points) on 16 vCPUs (AMD EPYC), summing to 18 s.", "Together these used 19 vCPU-minutes."]}}